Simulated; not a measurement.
{"formula": "Rb2Pd3P2", "space_group": "C2", "property": "optical response and colour of a metal", "method": {"name": "r²SCAN+rVV10", "program": "dft", "known_error": "In our tests on 21 metals, its reflectance near 633 nm missed the measured one by 4 percentage points in the median, but by 19 to 28 in copper, TiN and AuAl₂, and in an earlier test by 38 in VN."}, "notes": ["The spectrum is that of independent particles, without local fields or spin–orbit coupling. The free electrons' damping isn't calculated, but taken as 0.1 eV. The transitions between bands are smeared by 0.1 eV, and their lifetimes, which would smooth peaks and dips, are left out.", "A reflectance is a flat surface's at normal incidence, and the colour is that of its mirror reflection in daylight. They and ε are means over polarisations. The film is free-standing and has that mean ε, and the sunlight is AM1.5G. The sphere is far smaller than the wavelength, and a value for a range is a mean over photon energy. The dip is the lowest clear local minimum from 390 to 750 nm, and its place is only rough.", "The lowest plasmon is taken as the first energy at which ε₁ rises through zero with an ε₂ under 2, or under 5 if that zero is sharp. The strongest peak of energy loss can lie far higher."], "structure": {"cell": {"a": 12.307, "b": 4.396, "c": 6.622, "beta": 100.75}, "sites": [["Rb", "4c", 0.1171, 0, 0.3646], ["Pd", "2a", 0, 0.5488, 0], ["Pd", "4c", 0.1921, 0.8516, 0.9164], ["P", "4c", 0.1345, 0.3489, 0.8476]], "relaxed_in": "r²SCAN+rVV10", "starting_structure": "a guess, made by putting other elements into another crystal's structure, and relaxing or resizing it with learned potentials"}, "values": {"unscreened_plasma_energy_of_free_electrons_eV": 2.79, "least_unscreened_plasma_energy_over_polarisations_eV": 0.49, "polarisation_of_plasmon_and_onset": "in the direction in which the crystal conducts best", "lowest_plasmon_eV": 2.27, "interband_onset_eV": null, "width_of_clear_window_above_plasmon_eV": 0.0, "reflectance_percent": {"450 nm": 29, "550 nm": 28, "633 nm": 41, "650 nm": 41}, "permittivity_at_633_nm": {"ε1": 3.2, "ε2": 7.7}, "dip_in_reflectance": {"wavelength_nm": 520, "reflectance_percent": 24}, "interband_ε2": {"0.5 eV": 20, "0.75 eV": 17, "1 eV": 11, "1.25 eV": 9.0, "1.5 eV": 6.3, "2 eV": 7.7, "3 eV": 6.0, "5 eV": 4.3}, "colour_CIELAB": {"L*": 63, "a*": 14, "b*": 5, "C*": 15}, "sunlight_absorbed_by_an_opaque_piece_percent": 61, "daylight_through_a_10_nm_film_percent": 60, "width_of_hyperbolic_range_eV": 0.41, "absorption_of_a_small_sphere_in_water_um2_per_um3": {"400 to 700 nm": 21, "700 to 1350 nm": 6.6}, "mean_interband_ε2_from_800_to_2500_nm": 12}, "ground_state": {"method": "r²SCAN+rVV10", "program": "dft", "energy_above_hull_meV_per_atom": 0, "magnetic_order": "none"}, "notes_on_the_results": {"notes": ["The free electrons' plasma energy is 2.79 eV (3.9 along b, 2.9 along a and 0.5 perpendicular to the ab plane). The plasmon is given for light polarised in the direction in which the crystal conducts best. With the transitions between bands, the lowest plasmon lies at 2.27 eV, where that polarisation's ε₁ rises through zero and ε₂, with the free electrons' part, is 2.7. With such a loss a zero counts only if its width is under a fifth of its energy, and this one's width is 0.32 eV.", "Up to 8 eV, the mean ε₂ of the transitions between bands has local peaks of 23 at 0.4 eV, 7.6 at 2.0 eV and 6.2 at 3.7 eV. For light polarised in the direction in which the crystal conducts best, the ε₂ of the transitions between bands is already over 1 at 0.3 eV, the lowest energy that is looked at, so no onset is given. It is over 1 at the plasmon, so no clear window, in which it would stay under 1, opens there.", "At 633 nm, by axis, ε is −4.2 + 4.4i along b, 5.4 + 9.1i at 28° from a and 8.3 + 9.5i at 17° from c. Depending on the polarisation, the reflectance runs from 21 to 57%, a contrast of 36 points.", "Between 0.5 and 5 eV, a small sphere of it in water absorbs with its most prominent peak at 2.16 eV, where its cross-section for each volume is 30 μm² per μm³ and ε is −2.0 + 2.9i for the polarisation that absorbs most. By 5 eV that cross-section has risen further, to 59. The sphere's plasmon needs ε₁ near −3.5 and a small ε₂.", "From 1.51 eV to 1.92 eV the crystal is hyperbolic: ε₁ is negative for one polarisation and positive for another, and in both larger in size than ε₂. The loss matters least at 1.76 eV, where ε is −7.0 + 5.9i along b and 5.7 + 2.9i at 50° from c. Its lower end is set by the negative ε₁, and just beyond it ε is −10 + 10i along b. Its upper end is set by the negative ε₁, and just beyond it ε is −4.5 + 4.6i along b. The next widest such range is from 1.05 to 1.31 eV.", "The remaining notes are on the crystal's structure and ground state.", "The crystal's relaxation began in space group P1 with 7 atoms in the primitive cell, and ended within 0.03 Å of the higher symmetry of space group C2."]}, "run_times": {"this_property": ["r²SCAN+rVV10 single point with independent-particle optics (7 atoms, 360 k-points, 107 bands, k·p interpolation between the k-points): 2.0 min on 16 vCPUs (Intel Xeon)."]}}